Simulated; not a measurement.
{"formula": "Ac2ZrN2S2", "space_group": "I4/mmm", "property": "relaxed structure and formation energy", "method": {"name": "r²SCAN", "program": "dft", "known_error": "On compounds other than oxides and halides in our tests, it missed measured formation enthalpies by 0.06 eV per atom and volumes by 1.6% on average."}, "notes": ["A learned potential took the relaxation's first steps, and DFT finished it. No distortion of lower symmetry was looked for, except any that an order of spins or orbitals brings, so the crystal may be unstable against one.", "The values with spin–orbit coupling rest on a further run, with no atom moved. All the others leave it out.", "The hull is built from a list of measured and predicted phases of these elements, in the same method. Most of those were relaxed by a learned potential and then loosely by DFT, which in a few left the potential's cell as it was.", "In our tests the cohesive energies of 22 transition metals missed by 0.4 eV per atom on average, and a compound carries its elements' errors in proportion.", "Our list of phases has no other structure of this formula, so none was compared.", "Actinium has no stable isotope, so this crystal is radioactive.", "The gap in r²SCAN is typically 20 to 30% too narrow, by our tests."], "structure": {"cell": {"a": 4.342, "c": 15.209}, "sites": [["Ac", "4e", 0, 0, 0.3798], ["Zr", "2a", 0, 0, 0], ["N", "4c", 0, 0.5, 0], ["S", "4e", 0, 0, 0.1748]], "relaxed_in": "r²SCAN", "before_relaxation": {"source": "a calculated one from the Alexandria database", "space_group": "I4/mmm", "cell": {"a": 4.361, "c": 15.184}, "sites": [["Ac", "4e", 0, 0, 0.3798], ["Zr", "2a", 0, 0, 0], ["N", "4c", 0, 0.5, 0], ["S", "4e", 0, 0, 0.1754]]}}, "values": {"formation_energy_eV_per_atom": -2.152, "energy_above_hull_meV_per_atom": 0, "cohesive_energy_eV_per_atom": 6.18, "band_gap_eV": 1.29, "gap_is_direct": true, "least_direct_gap_eV": 1.29, "density_g_per_cm3": 7.38, "volume_Å3_per_atom": 20.48, "magnetic_order": "none", "formation_energy_with_spin_orbit_eV_per_atom": -2.146, "band_gap_with_spin_orbit_eV": 1.22, "least_direct_gap_with_spin_orbit_eV": 1.22, "dimensions_of_bonding": 3, "is_polar": false, "nearest_neighbours_Å": {"Zr–N": 2.17, "Zr–S": 2.66, "Ac–N": 2.84}, "neighbours": {"Ac": "4 N at 2.84 Å and 5 S (1 at 3.12 and 4 at 3.18 Å)", "Zr": "4 N at 2.17 Å and 2 S at 2.66 Å [ZrN₄S₂ octahedron]", "N": "2 Zr at 2.17 Å (180° apart) and 4 Ac at 2.84 Å", "S": "1 Zr at 2.66 Å and 5 Ac (1 at 3.12 and 4 at 3.18 Å)"}, "shortest_distances_of_other_pairs_Å": {"Ac–Zr": 3.57, "Ac–Ac": 3.66}, "lowest_mixture_of_other_formulas": [{"formula": "Ac3NS3", "space_group": "Pnma", "share_of_atoms": 0.667, "formation_energy_eV_per_atom": -2.293, "structure_is_by_analogy": true}, {"formula": "Zr3N4", "space_group": "Pnma", "share_of_atoms": 0.333, "formation_energy_eV_per_atom": -1.806, "structure_is_from": "the Materials Project"}], "energy_above_that_mixture_meV_per_atom": -21}, "notes_on_the_results": {"notes": ["Through its 4 N and 5 S, Ac shares faces with 5 Ac and 4 Zr, edges with 4 Ac, and corners with 8 Ac and 1 Zr. Through its 4 N and 2 S, Zr shares faces with 8 Ac, and corners with 2 Ac and 4 Zr (Zr–N–Zr 180°).", "The formation energy is relative to fcc Ac, ω-Zr (lower in r²SCAN than its usual form), N₂ molecules and orthorhombic S₈.", "No moments survive from a start with parallel spins.", "The band gap is direct, at Γ."]}, "run_times": {"relaxation_and_ground_state": ["The learned potential PET-MAD, first guess at the structure, which DFT may not use (7 atoms): 14 s on 4 vCPUs (Intel Xeon).", "r²SCAN single point, 3 runs (7 atoms): from 8 s (75 k-points) to 11 s (64 k-points, spin-polarised) on 4 vCPUs, summing to 29 s.", "r²SCAN relaxation (7 atoms, 64 k-points, 6 steps): 42 s on 4 vCPUs (Intel Xeon).", "r²SCAN single point with band energies, 2 runs (7 atoms, 64 k-points): 5 s (bands at 3 k-points) and 11 s (bands at 54 k-points) on 4 vCPUs (AMD EPYC).", "r²SCAN+SOC single point with band energies (7 atoms, 75 k-points, bands at 6 k-points): 28 s on 4 vCPUs (Intel Xeon).", "Together these used 8.6 vCPU-minutes."]}}